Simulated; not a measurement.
{"formula": "PtAu2Zn4", "space_group": "Cmmm", "property": "optical response and colour of a metal", "method": {"name": "r²SCAN", "program": "dft", "known_error": "In our tests on 21 metals, its reflectance near 633 nm missed the measured one by 4 percentage points in the median, but by 19 to 28 in copper, TiN and AuAl₂, and in an earlier test by 38 in VN."}, "notes": ["The spectrum is that of independent particles, without local fields or spin–orbit coupling. The free electrons' damping isn't calculated, but taken as 0.1 eV. The transitions between bands are smeared by 0.1 eV, and their lifetimes, which would smooth peaks and dips, are left out.", "A reflectance is a flat surface's at normal incidence, and the colour is that of its mirror reflection in daylight. They and ε are means over polarisations. The film is free-standing and has that mean ε, and the sunlight is AM1.5G. The sphere is far smaller than the wavelength, and a value for a range is a mean over photon energy.", "r²SCAN puts the filled d bands of Au too high, so any transitions from them begin too low, in a true metal by some tenths of an eV.", "The lowest plasmon is taken as the first energy at which ε₁ rises through zero with an ε₂ under 2, or under 5 if that zero is sharp. The strongest peak of energy loss can lie far higher. Over 8 eV ε₁ often grazes zero, so the plasmon can be many eV wide, and another zero could have counted. Its energy hasn't been tested against measurement."], "values": {"unscreened_plasma_energy_of_free_electrons_eV": 6.71, "least_unscreened_plasma_energy_over_polarisations_eV": 6.6, "polarisation_of_plasmon_and_onset": "none, as they are those of the mean ε", "lowest_plasmon_eV": 12.09, "interband_onset_eV": null, "reflectance_percent": {"450 nm": 53, "550 nm": 74, "633 nm": 75, "650 nm": 75}, "permittivity_at_633_nm": {"ε1": -15, "ε2": 12}, "interband_ε2": {"0.5 eV": 95, "0.75 eV": 64, "1 eV": 33, "1.25 eV": 25, "1.5 eV": 18, "2 eV": 11, "3 eV": 7.6, "5 eV": 5.1}, "plasmonic_quality_−ε1/ε2_at_633_nm": 1.2, "colour_CIELAB": {"L*": 88, "a*": -4, "b*": 16, "C*": 16}, "sunlight_absorbed_by_an_opaque_piece_percent": 25, "daylight_through_a_10_nm_film_percent": 35, "width_of_hyperbolic_range_eV": 0.0, "absorption_of_a_small_sphere_in_water_um2_per_um3": {"400 to 700 nm": 25, "700 to 1350 nm": 2.7}, "mean_interband_ε2_from_800_to_2500_nm": 44}, "structure": {"cell": {"a": 6.371, "b": 8.461, "c": 4.227}, "sites": [["Pt", "2a", 0, 0, 0], ["Au", "4j", 0, 0.2411, 0.5], ["Zn", "4e", 0.25, 0.25, 0], ["Zn", "4h", 0.2768, 0, 0.5]], "relaxed_in": "r²SCAN", "starting_structure": "a calculated one from the Alexandria database"}, "ground_state": {"method": "r²SCAN", "program": "dft", "energy_above_hull_meV_per_atom": 53, "magnetic_order": "none"}, "notes_on_the_results": {"notes": ["The free electrons' plasma energy is 6.71 eV (6.6 along a, 6.6 along b and 6.9 along c). The mean ε₁ first rises through zero at 7.99 eV, but with an ε₂ of 3.4 that is too damped to count as a plasmon. With such a loss a zero counts only if its width is under a fifth of its energy, and this one's width is more than that energy. The lowest zero that is sharp, or has little loss, is the plasmon at 12.09 eV.", "The mean ε₂ of the transitions between bands is already over 1 at 0.3 eV, the lowest energy that is looked at, so no onset is given. A clear window, in which it stays under 1 just above the plasmon, is looked for only where the plasmon lies under 5 eV.", "At 633 nm, depending on the polarisation, it reflects 79% along a, 73% along b and 73% along c, a contrast of 6 points.", "The absorption of a small sphere of it in water has no strong, clear peak between 0.5 and 5 eV, but rises to 92 μm² per μm³ by 5 eV. The sphere's plasmon needs ε₁ near −3.5 and a small ε₂.", "From 7.12 eV to 8 eV, the highest that is looked at, ε₁ is negative for one polarisation and positive for another. But to count as hyperbolic it has to be larger in size than ε₂ in both, and no such range is 0.05 eV wide. Within that stretch it comes nearest at 7.44 eV, where ε is −0.27 + 3.3i along a, 0.18 + 3.5i along b and −0.12 + 3.7i along c."]}, "run_times": {"this_property": ["r²SCAN single point with independent-particle optics (7 atoms, 490 k-points, 245-point k-mesh for the optics, 94 bands, k·p interpolation between the k-points): 72 s on 4 vCPUs (AMD EPYC)."]}}